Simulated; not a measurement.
{"formula": "C5H3Ag2N3O5", "space_group": "P2_1/c", "property": "relaxed structure and formation energy", "method": {"name": "r²SCAN+rVV10", "program": "dft", "known_error": "On molecular and organic crystals with hydrogen in our tests, none with a Hubbard U, it put 14 formation energies 0.1 eV per atom below their measured enthalpies, and made volumes 5% too small, on average. Its competing phases and elements may have used any of our builds. Put on one zero, their energies agreed within 0.13 meV per atom in nine of ten, but about one magnetic run in fifty ended in another state."}, "notes": ["The hull is built from a list of measured and predicted phases of these elements, in the same method. Most of those were relaxed by a learned potential and then loosely by DFT, which in a few left the potential's cell as it was.", "In our tests the cohesive energies of 22 transition metals missed by 0.4 eV per atom on average, and a compound carries its elements' errors in proportion.", "An organic compound can lie far above the hull and still keep, since its bonds change only over high barriers.", "The groups are judged by their atoms' distances, and leave out bonds to metals.", "A label such as Ag1 counts that element's sites, in the structure's order.", "The formation energy is relative to fcc Ag, graphite, O₂ molecules, N₂ molecules and H₂ molecules.", "Our list of phases has no other structure of this formula, so none was compared.", "r²SCAN+rVV10 puts Cu's and Ag's filled d levels too high, so such a compound's gap is typically 0.6 to 1.1 eV too narrow, and can close."], "caution": "Some of these results are doubtful; see the notes after them.", "values": {"formation_energy_eV_per_atom": -0.254, "energy_above_hull_meV_per_atom": 451, "cohesive_energy_eV_per_atom": 4.73, "band_gap_eV": 1.78, "gap_is_direct": true, "least_direct_gap_eV": 1.78, "density_g_per_cm3": 3.48, "volume_Å3_per_atom": 10.63, "magnetic_order": "none", "covalent_groups_of_non_metals_per_formula_unit": {"C5H3N2O2": 1, "NO3": 1}, "dimensions_of_bonding": 3, "is_polar": false, "nearest_neighbours_Å": {"C–H": 1.08, "O–N": 1.24, "C–O": 1.25, "C–N": 1.33, "Ag–N": 2.26}, "neighbours": {"Ag1 and Ag2": "1 N at 2.26 to 2.39 Å, 4 O at 2.29 to 2.74 Å and 1 Ag at 2.88 Å [more N from 2.91 Å]", "C1": "2 O at 1.25 and 1.26 Å (126° apart) and 1 C at 1.51 Å", "C2": "1 N at 1.34 Å and 2 C at 1.39 and 1.51 Å", "C3, C4 and C5": "1 H at 1.08 to 1.09 Å, 1 N at 1.33 to 1.34 Å and 1 C at 1.39 Å (N–C–C 121 to 122°)", "O1 and O2": "1 C at 1.25 to 1.26 Å and 2 Ag at 2.29 to 2.52 Å", "O3": "1 N at 1.26 Å and 2 Ag at 2.44 and 2.50 Å", "O4": "1 N at 1.26 Å and 1 Ag at 2.35 Å (N–O–Ag 103°)", "O5": "1 N at 1.24 Å and 1 Ag at 2.74 Å (N–O–Ag 85°)", "N1 and N2": "2 C at 1.33 to 1.34 Å (117° apart) and 1 Ag at 2.26 to 2.39 Å", "N3": "3 O (1 at 1.24 and 2 at 1.26 Å)", "H1, H2 and H3": "1 C at 1.08 to 1.09 Å"}, "lowest_mixture_of_other_formulas": [{"formula": "C3H3O3N3", "space_group": "C2/c", "share_of_atoms": 0.667, "formation_energy_eV_per_atom": -0.711, "structure_is_from": "the Materials Project"}, {"formula": "CO2", "space_group": "Pa-3", "share_of_atoms": 0.167, "formation_energy_eV_per_atom": -1.384, "structure_is_from": "the Materials Project"}, {"formula": "Ag", "share_of_atoms": 0.111}, {"formula": "C", "share_of_atoms": 0.056}], "energy_above_that_mixture_meV_per_atom": 451}, "measured": ["The calculation began from the structure of COD 2215121 (doi:10.1107/S1600536807037968).", "Measured: volume 11.20 Å³/atom (150 K, diffraction)."], "structure": {"cell": {"a": 9.006, "b": 5.807, "c": 14.67, "beta": 93.72}, "sites": [["Ag", "4e", 0.1385, 0.1675, 0.1861], ["Ag", "4e", 0.2558, 0.4959, 0.3196], ["C", "4e", 0.0152, 0.6702, 0.1325], ["C", "4e", 0.134, 0.612, 0.0686], ["C", "4e", 0.1688, 0.7278, 0.503], ["C", "4e", 0.3037, 0.1352, 0.5134], ["C", "4e", 0.3314, 0.5222, 0.9447], ["O", "4e", 0.0198, 0.0239, 0.3101], ["O", "4e", 0.0416, 0.1322, 0.8786], ["O", "4e", 0.3051, 0.6517, 0.7282], ["O", "4e", 0.457, 0.1291, 0.738], ["O", "4e", 0.4574, 0.6067, 0.6202], ["N", "4e", 0.2033, 0.0919, 0.5744], ["N", "4e", 0.2646, 0.7271, 0.9401], ["N", "4e", 0.4352, 0.6293, 0.7024], ["H", "4e", 0.1153, 0.5613, 0.5002], ["H", "4e", 0.3625, 0.2019, 0.0191], ["H", "4e", 0.4084, 0.0171, 0.393]], "relaxed_in": "r²SCAN+rVV10", "before_relaxation": {"source": "a measured one from the Crystallography Open Database", "space_group": "P2_1/c", "cell": {"a": 8.826, "b": 5.98, "c": 15.303, "beta": 93.48}, "sites": [["Ag", "4e", 0.1362, 0.1847, 0.1876], ["Ag", "4e", 0.2494, 0.5425, 0.3197], ["C", "4e", 0.0214, 0.6851, 0.1354], ["C", "4e", 0.1342, 0.6134, 0.0699], ["C", "4e", 0.1641, 0.7422, 0.5023], ["C", "4e", 0.2993, 0.1392, 0.5159], ["C", "4e", 0.3236, 0.5017, 0.947], ["O", "4e", 0.0008, 0.0552, 0.3019], ["O", "4e", 0.0427, 0.1311, 0.88], ["O", "4e", 0.3041, 0.6354, 0.7241], ["O", "4e", 0.4537, 0.1172, 0.7408], ["O", "4e", 0.4647, 0.5837, 0.6231], ["N", "4e", 0.2015, 0.0872, 0.5776], ["N", "4e", 0.2577, 0.7037, 0.9394], ["N", "4e", 0.4377, 0.6116, 0.7017], ["H", "4e", 0.1167, 0.5995, 0.5003], ["H", "4e", 0.3528, 0.223, 0.0203], ["H", "4e", 0.389, 0.0454, 0.4035]]}}, "notes_on_the_results": {"notes": ["DFT reaches this structure both by itself and after a learned potential has taken the relaxation's first steps. No distortion of lower symmetry was looked for, except any that an order of spins or orbitals brings, so the crystal may be unstable against one.", "Its volume ends 5% smaller than in the measured structure from which it began.", "Through its 4 O, Ag1 shares corners with 4 Ag (Ag–O–Ag 100 to 129°) and 1 N. Through its 4 O, Ag2 shares an edge with 1 N, and corners with 2 Ag (Ag–O–Ag 100 to 129°) and 1 N. Through its 3 O, N3 shares an edge with 1 Ag, and corners with 2 Ag. That count leaves out C.", "No moments survive from a start with parallel spins.", "The band gap is direct, at a point near k = (0, 0.43, 0). Here k is in the reciprocal axes of the conventional cell."]}, "run_times": {"relaxation_and_ground_state": ["The learned potential PET-MAD, first guess at the structure, which DFT may not use (72 atoms): 46 s on 4 vCPUs (AMD EPYC).", "r²SCAN+rVV10 single point, 3 runs (72 atoms): from 14 s (12 k-points, spin-polarised) to 26 s (60 k-points) on 16 vCPUs (AMD EPYC), summing to 56 s.", "r²SCAN+rVV10 relaxation, 3 runs (72 atoms): from 32 s (12 k-points, 11 steps) to 35 s (12 k-points, 13 steps) on 16 vCPUs (AMD EPYC), summing to 1.7 min.", "r²SCAN+rVV10 single point with band energies, 3 runs (72 atoms, 12 k-points): from 11 s (bands at 8 k-points) to 33 s (bands at 40 k-points) on 16 vCPUs (AMD EPYC), summing to 76 s.", "Together these used 65 vCPU-minutes."]}}